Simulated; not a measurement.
{"formula": "HfSi", "space_group": "Pnma", "property": "Seebeck coefficient against doping and temperature", "of": {"carriers": "holes"}, "method": {"name": "Boltzmann equation at a constant relaxation time, on HSE06's bands with spin–orbit coupling, as our own script fitted them to its levels and r²SCAN's", "program": "The DFT code and BoltzTraP2 26.3.1", "known_error": "In our tests on five undoped semimetals at 300 K, it had the wrong sign in two, and missed the measured coefficients by 8 to 79 μV/K, while it gave another, Fe₂VAl, a false gap of about 1 eV. Our only test on a doped crystal whose bands overlap by over 0.1 eV in r²SCAN was Cu₃SbSe₄, which is really a semiconductor, and there it missed measured coefficients by up to 370 μV/K."}, "notes": ["BoltzTraP2 interpolated the bands from 804 k-points that symmetry leaves distinct, and misses further points near the edges by about 9 meV.", "Each mass is that of one parabolic band with as many holes and the same conductivity or Seebeck coefficient. Those are of the holes alone, and count the undoped crystal's own among them.", "The values without an axis are for grains of all orientations side by side.", "While one sign of carrier conducts, the coefficient depends on how the relaxation time changes with energy, and not on its length. The second set of values has scattering in proportion to the density of states, which in doped crystals missed measurements by more, nearly always falling short, and sometimes had the wrong sign. Among undoped semimetals it had the measured sign in CoSi, NbP, NbAs and TaAs, but on r²SCAN's bands not in Fe₂VAl.", "Doping only moves the Fermi level in the static crystal's bands, which is crude at 10²¹ per cm³. Phonon drag and polarons are left out, and whether the crystal can be so doped or so heated isn't calculated."], "caution": "Some of these results are doubtful; see the notes after them.", "values": {"net_doping_per_cm3": [1e+18, 1e+19, 1e+20, 1e+21], "seebeck_coefficient_microvolt_per_K": {"300 K": [-21, -21, -19, 14], "600 K": [-30, -30, -27, 19], "900 K": [-32, -32, -28, 16]}, "seebeck_coefficient_with_scattering_by_density_of_states_microvolt_per_K": {"300 K": [-13, -13, -12, 7], "600 K": [-20, -20, -18, -1], "900 K": [-23, -23, -22, -10]}, "seebeck_coefficient_by_axis_microvolt_per_K": {"a": {"300 K": [-23, -23, -21, 14], "600 K": [-30, -30, -27, 18], "900 K": [-29, -29, -26, 16]}, "b": {"300 K": [-17, -16, -15, 12], "600 K": [-23, -22, -20, 18], "900 K": [-23, -23, -20, 18]}, "c": {"300 K": [-25, -25, -23, 17], "600 K": [-40, -39, -35, 21], "900 K": [-47, -46, -42, 14]}}, "conductivity_over_relaxation_time_1e18_per_ohm_m_s": {"300 K": [100, 100, 99, 94], "600 K": [110, 110, 110, 100], "900 K": [120, 120, 120, 120]}, "conductivity_over_relaxation_time_by_axis_1e18_per_ohm_m_s": {"a": {"300 K": [110, 110, 100, 93], "600 K": [110, 110, 110, 100], "900 K": [120, 120, 120, 120]}, "b": {"300 K": [120, 120, 110, 110], "600 K": [120, 120, 120, 120], "900 K": [140, 130, 130, 130]}, "c": {"300 K": [87, 87, 83, 77], "600 K": [96, 95, 93, 87], "900 K": [110, 110, 110, 100]}}, "undoped_seebeck_coefficient_microvolt_per_K": {"300 K": -21, "600 K": -30, "900 K": -32}, "undoped_seebeck_coefficient_with_scattering_by_density_of_states_microvolt_per_K": {"300 K": -13, "600 K": -20, "900 K": -23}, "undoped_seebeck_coefficient_by_axis_microvolt_per_K": {"a": {"300 K": -23, "600 K": -30, "900 K": -29}, "b": {"300 K": -17, "600 K": -23, "900 K": -23}, "c": {"300 K": -25, "600 K": -40, "900 K": -47}}, "undoped_conductivity_over_relaxation_time_1e18_per_ohm_m_s": {"300 K": 100, "600 K": 110, "900 K": 120}, "undoped_conductivity_over_relaxation_time_by_axis_1e18_per_ohm_m_s": {"a": {"300 K": 110, "600 K": 110, "900 K": 120}, "b": {"300 K": 120, "600 K": 120, "900 K": 140}, "c": {"300 K": 87, "600 K": 96, "900 K": 110}}, "undoped_carriers_of_each_sign_per_cm3": {"300 K": 4e+20, "600 K": 4.7e+20, "900 K": 5.8e+20}, "fermi_level_below_the_valence_band_top_eV": {"300 K": [0.23, 0.23, 0.24, 0.37], "600 K": [0.23, 0.23, 0.25, 0.36], "900 K": [0.23, 0.24, 0.25, 0.35]}, "conductivity_mass_in_electron_masses": {"300 K": [0.34, 0.34, 0.34, 0.36], "600 K": [0.35, 0.35, 0.35, 0.38], "900 K": [0.37, 0.37, 0.37, 0.41]}, "seebeck_mass_in_electron_masses": {"300 K": [1.0, 1.0, 1.1, 1.3], "600 K": [1.1, 1.1, 1.1, 1.3], "900 K": [1.2, 1.2, 1.2, 1.3]}, "highest_power_factor_over_relaxation_time_1e10_W_per_m_K2_s": {"300 K": 1.9, "600 K": 3.7, "900 K": 2.9}, "doping_at_that_power_factor_per_cm3": {"300 K": 1e+21, "600 K": 1e+21, "900 K": 1e+21}, "seebeck_coefficient_at_that_power_factor_microvolt_per_K": {"300 K": 14, "600 K": 19, "900 K": 16}, "overlap_of_these_bands_eV": 0.43}, "structure": {"cell": {"a": 6.872, "b": 3.766, "c": 5.229}, "sites": [["Hf", "4c", 0.1751, 0.25, 0.1256], ["Si", "4c", 0.0433, 0.25, 0.6392]], "relaxed_in": "r²SCAN", "starting_structure": "a measured one from the Crystallography Open Database"}, "ground_state": {"method": "r²SCAN", "program": "dft", "energy_above_hull_meV_per_atom": 0, "magnetic_order": "none"}, "notes_on_the_results": {"notes": ["The bands are r²SCAN's, corrected by a fit to HSE06's own levels at 56 k-points. Near the edges the fit misses a point that is left out of it by about 16 meV, on average.", "The bands have an overlap of 0.43 eV, against an overlap of 0.46 eV in r²SCAN with spin–orbit coupling. A narrow gap or an overlap can change much with the method, and these results with it. HSE06 was made self-consistent on a thin k-mesh, which can widen a narrow gap by about 0.05 eV.", "Within 0.3 eV of their top, the valence bands have maxima at a point near k = (0, 0.16, 0.5) (2 valleys), at a point near k = (0, 0.17, 0.5) (2 valleys, 0.05 eV lower) and at a point near k = (0.18, 0, 0) (2 valleys, 0.27 eV lower). Here k is in the reciprocal axes of the conventional cell. Valleys with a barrier of under 15 meV between them count as one.", "If the real crystal has a gap, even HSE06 may leave it too narrow or closed, since the structure was relaxed without one, which can move the bonds that set it.", "The undoped crystal's own electrons and holes change the coefficient by 10 μV/K or more up to 10²¹ per cm³ at 300 K, up to 10²¹ at 600 K and up to 10²¹ at 900 K, and the second set's often at heavier doping and lower temperature too. Those values, of which some even have their sign reversed, hang on the overlap, and on giving electrons and holes the same relaxation time.", "The undoped values hang on the overlap, and the coefficient above all on the assumption that electrons and holes have the same relaxation time.", "The highest power factor is sought among the dopings of 10¹⁷ to 10²¹ per cm³ that give the coefficient the carriers' own sign, and leave the Fermi level within 0.5 eV of the overlap. At 300, 600 and 900 K it is still rising at one of those limits. At 300, 600 and 900 K its coefficient is under 100 μV/K in size, so the carriers' own conduction of heat would leave a poor thermoelectric.", "The remaining notes are on the crystal's structure and ground state.", "Learned potentials relaxed some other structures of this formula and put them higher, and DFT didn't calculate them, so one may still be lower."]}, "run_times": {"this_property": ["r²SCAN+SOC single point with band energies, 14 runs (8 atoms, 360 k-points): from 25 s (bands at 4 k-points) to 1.8 min (bands at 60 k-points) on 16 vCPUs, summing to 14 min.", "Gaussian-process model of a hybrid's correction to the bands, 4 runs: 2 s each on 4 vCPUs (AMD EPYC), summing to 8 s.", "HSE06+SOC single point with band energies, 3 runs (8 atoms, 32 k-points, light settings): from 3.6 min (bands at 12 k-points) to 5.5 min (bands at 18 k-points) on 16 vCPUs (AMD EPYC), summing to 14 min.", "BoltzTraP2, band interpolation and Boltzmann transport (8 atoms, 8 bands, 804 irreducible k-points): 36 s on 4 vCPUs (AMD EPYC).", "BoltzTraP2, band interpolation and search for valleys (8 atoms, 8 bands, 804 irreducible k-points): 31 s on 4 vCPUs (AMD EPYC).", "Together these used 7.6 vCPU-hours."]}}